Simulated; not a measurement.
{"formula": "ScMg5In6", "space_group": "Immm", "property": "optical response and colour of a metal", "method": {"name": "r²SCAN", "program": "dft", "known_error": "In our tests on 21 metals, its reflectance near 633 nm missed the measured one by 4 percentage points in the median, but by 19 to 28 in copper, TiN and AuAl₂, and in an earlier test by 38 in VN."}, "notes": ["The spectrum is that of independent particles, without local fields or spin–orbit coupling. The free electrons' damping isn't calculated, but taken as 0.1 eV. The transitions between bands are smeared by 0.1 eV, and their lifetimes, which would smooth peaks and dips, are left out.", "A reflectance is a flat surface's at normal incidence, and the colour is that of its mirror reflection in daylight. They and ε are means over polarisations. The film is free-standing and has that mean ε, and the sunlight is AM1.5G. The sphere is far smaller than the wavelength, and a value for a range is a mean over photon energy. The dip is the lowest clear local minimum from 390 to 750 nm, and its place is only rough.", "The lowest plasmon is taken as the first energy at which ε₁ rises through zero with an ε₂ under 2, or under 5 if that zero is sharp. The strongest peak of energy loss can lie far higher. Over 8 eV ε₁ often grazes zero, so the plasmon can be many eV wide, and another zero could have counted. Its energy hasn't been tested against measurement."], "values": {"unscreened_plasma_energy_of_free_electrons_eV": 6.01, "least_unscreened_plasma_energy_over_polarisations_eV": 5.74, "polarisation_of_plasmon_and_onset": "none, as they are those of the mean ε", "lowest_plasmon_eV": 11.84, "interband_onset_eV": null, "reflectance_percent": {"450 nm": 72, "550 nm": 70, "633 nm": 72, "650 nm": 72}, "permittivity_at_633_nm": {"ε1": -18, "ε2": 24}, "dip_in_reflectance": {"wavelength_nm": 520, "reflectance_percent": 69}, "interband_ε2": {"0.5 eV": 100, "0.75 eV": 66, "1 eV": 49, "1.25 eV": 43, "1.5 eV": 36, "2 eV": 23, "3 eV": 14, "5 eV": 2.4}, "plasmonic_quality_−ε1/ε2_at_633_nm": 0.74, "colour_CIELAB": {"L*": 87, "a*": 1, "b*": -1, "C*": 2}, "sunlight_absorbed_by_an_opaque_piece_percent": 25, "daylight_through_a_10_nm_film_percent": 16, "width_of_hyperbolic_range_eV": 0.0, "absorption_of_a_small_sphere_in_water_um2_per_um3": {"400 to 700 nm": 9.8, "700 to 1350 nm": 2.8}, "mean_interband_ε2_from_800_to_2500_nm": 55}, "structure": {"cell": {"a": 4.527, "b": 8.692, "c": 13.672}, "sites": [["Sc", "2a", 0, 0, 0], ["Mg", "2d", 0.5, 0, 0.5], ["Mg", "4i", 0, 0, 0.3346], ["Mg", "4j", 0.5, 0, 0.1702], ["In", "4h", 0, 0.2541, 0.5], ["In", "8l", 0, 0.2471, 0.1671]], "relaxed_in": "r²SCAN", "starting_structure": "a calculated one from the Alexandria database"}, "ground_state": {"method": "r²SCAN", "program": "dft", "energy_above_hull_meV_per_atom": 21, "magnetic_order": "none"}, "notes_on_the_results": {"notes": ["The free electrons' plasma energy is 6.01 eV (6.3 along a, 5.7 along b and 6.0 along c). With the transitions between bands, the lowest plasmon lies at 11.84 eV, where the mean ε₁ rises through zero and ε₂, with the free electrons' part, is 0.11.", "The mean ε₂ of the transitions between bands is already over 1 at 0.3 eV, the lowest energy that is looked at, so no onset is given. A clear window, in which it stays under 1 just above the plasmon, is looked for only where the plasmon lies under 5 eV.", "At 633 nm, by axis, ε is −23 + 28i along a, −8.7 + 20i along b and −21 + 24i along c. Depending on the polarisation, it reflects 76% along a, 63% along b and 76% along c, a contrast of 12 points by the unrounded values.", "The absorption of a small sphere of it in water has no strong, clear peak between 0.5 and 5 eV, but rises to 83 μm² per μm³ by 5 eV. The sphere's plasmon needs ε₁ near −3.5 and a small ε₂."]}, "run_times": {"this_property": ["r²SCAN single point with independent-particle optics (12 atoms, 288 k-points, 144-point k-mesh for the optics, 153 bands, k·p interpolation between the k-points): 2.0 min on 4 vCPUs (AMD EPYC)."]}}